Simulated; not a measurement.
{"formula": "NaLi2PO4", "space_group": "Pnma", "property": "lattice thermal conductivity", "of": {"temperature_K": 600}, "method": {"name": "the phonons' Boltzmann equation with three-phonon, four-phonon and isotope scattering, and wave-like tunnelling between branches, on forces from r²SCAN", "program": "The DFT code, phono3py 4.13 and FourPhonon 1.3, with our own scripts for the force constants", "known_error": "In our test of r²SCAN near 300 K on 7 crystals with such strongly damped phonons, it was typically a factor of 1.4 from the measured value, and mostly too low."}, "notes": ["The conductivity is a mean over directions, for the perfect lattice as it is at 0 K, whether or not that survives to this temperature.", "The force constants were fitted to the forces in 46 randomly displaced supercells, with Born charges found by perturbation theory with r²SCAN.", "The strongest bonds set the cubic forces' share, which says little of a loosely held atom.", "The carriers' medians are weighted by the heat that each mode carries, and that of the free path needn't be the product of the other two. These medians follow whichever modes still carry the heat, so more scattering can raise them.", "Branches are counted from the lowest at each wavevector.", "The phonons' mesh has 225 wavevectors, and a listed mode's share of the heat is that of all its equivalent wavevectors together. The modes nearest Γ also stand for the longer waves that the mesh misses, so their shares, and those of the lowest frequencies, depend on the mesh. The four-phonon rates are sampled at random, so the lifetime and share of a mode that is scattered mostly that way can be far off.", "Tunnelling between branches is in the conductivity, and is left out of the shares of the heat and of the medians.", "An element's sites are numbered in the order in which the structure lists them.", "Wavevectors q are in the reciprocal axes of the conventional cell.", "The remaining notes are on the crystal's structure and ground state.", "The gap in r²SCAN is typically 20 to 30% too narrow, by our tests."], "caution": "Some of these results are doubtful; see the notes after them.", "values": {"conductivity_W_per_m_K": 2.4, "conductivity_by_axis_W_per_m_K": {"a": 1.9, "b": 3.3, "c": 2.2}, "isotopically_pure_conductivity_W_per_m_K": 2.5, "conductivity_in_100_nm_grains_W_per_m_K": 2.2, "conductivity_by_axis_within_one_100_nm_grain_W_per_m_K": {"a": 1.6, "b": 3.0, "c": 1.9}, "frequency_below_which_heat_is_carried_in_100_nm_grains_cm-1": {"50%": 88, "90%": 275}, "percent_of_heat_by_the_lowest_three_branches_in_100_nm_grains": 52, "lattice_thermal_diffusivity_mm2_per_s": 0.7, "isochoric_heat_capacity_MJ_per_m3_K": 3.49, "heat_carriers": {"median_free_path_nm": 6.9, "median_speed_km_per_s": 3.8, "median_lifetime_ps": 2.0, "percent_of_heat_capacity_that_carries_half_the_heat": 0.56}, "frequency_below_which_heat_is_carried_cm-1": {"50%": 74, "90%": 270}, "percent_of_heat_by_frequency_cm-1": {"0 to 50": 31, "50 to 100": 33, "100 to 150": 12, "150 to 200": 6, "200 to 250": 6, "250 to 300": 6, "300 to 350": 1, "350 to 400": 1, "400 to 450": 1, "over 450": 4}, "percent_of_heat_by_branch": {"1": 18, "2": 28, "3": 12, "4": 3, "5": 3, "6": 3, "7 to 96": 33}, "modes_that_carry_the_most_heat": [{"branch": 2, "at": "q = (1/5, 0, 1/9)", "equivalent_wavevectors": 4, "frequency_cm-1": 47, "speed_km_per_s": 4.5, "lifetime_ps": 9.5, "percent_of_heat": 3.9}, {"branch": 2, "at": "q = (0, 0, 1/9)", "equivalent_wavevectors": 2, "frequency_cm-1": 35, "speed_km_per_s": 4.6, "lifetime_ps": 15, "percent_of_heat": 3.6}, {"branch": 2, "at": "q = (0, 1/5, 0)", "equivalent_wavevectors": 2, "frequency_cm-1": 46, "speed_km_per_s": 4.7, "lifetime_ps": 9.3, "percent_of_heat": 3.2}, {"branch": 2, "at": "q = (1/5, 0, 0)", "equivalent_wavevectors": 2, "frequency_cm-1": 32, "speed_km_per_s": 4.7, "lifetime_ps": 15, "percent_of_heat": 3.2}, {"branch": 1, "at": "q = (0, 1/5, 0)", "equivalent_wavevectors": 2, "frequency_cm-1": 45, "speed_km_per_s": 4.6, "lifetime_ps": 9.3, "percent_of_heat": 3.1}, {"branch": 2, "at": "q = (1/5, 1/5, 0)", "equivalent_wavevectors": 4, "frequency_cm-1": 49, "speed_km_per_s": 4.3, "lifetime_ps": 6.5, "percent_of_heat": 2.9}, {"branch": 2, "at": "q = (0, 1/5, 1/9)", "equivalent_wavevectors": 4, "frequency_cm-1": 50, "speed_km_per_s": 4.3, "lifetime_ps": 6.6, "percent_of_heat": 2.9}, {"branch": 3, "at": "q = (0, 1/5, 0)", "equivalent_wavevectors": 2, "frequency_cm-1": 74, "speed_km_per_s": 7.2, "lifetime_ps": 3.1, "percent_of_heat": 2.6}], "heat_capacity_weighted_anharmonic_linewidth_percent_of_frequency": 6.3, "that_linewidth_without_four_phonon_scattering_percent": 3.6, "cubic_forces_at_classical_thermal_displacements_percent_of_harmonic": 21, "four_phonon_percent_of_heat_carrying_phonons_scattering": 26, "tunnelling_percent_of_conductivity": 34}, "structure": {"cell": {"a": 9.944, "b": 6.867, "c": 4.899}, "sites": [["Na", "4c", 0.1122, 0.25, 0.2389], ["Li", "8d", 0.1558, 0.0004, 0.7092], ["P", "4c", 0.4027, 0.25, 0.7023], ["O", "4c", 0.0562, 0.25, 0.7428], ["O", "4c", 0.3804, 0.25, 0.3888], ["O", "8d", 0.1618, 0.5657, 0.3251]], "relaxed_in": "r²SCAN", "starting_structure": "a measured one from the Crystallography Open Database"}, "ground_state": {"method": "r²SCAN", "program": "dft", "energy_above_hull_meV_per_atom": 0, "magnetic_order": "none"}, "notes_on_the_results": {"notes": ["The conductivity would be 35% higher without four-phonon scattering, and 1% lower in the relaxation-time approximation.", "Our own correction for the longest sound waves, which phono3py's mesh samples poorly, gives 11% of the conductivity.", "The grains' walls are taken to scatter every phonon. The conductivity in grains includes 0.82 W/(m K) of tunnelling, which was calculated again with the walls' scattering added to the modes' widths. The values by axis within one grain include tunnelling.", "Tunnelling isn't calculated again for the mean values without four-phonon scattering and with one isotope of each element, but is held at 0.82 W/(m K).", "By the fitted force constants, the lowest optical mode at Γ is 76 cm⁻¹, moving the atoms mostly along c, with 44% of its kinetic energy on Na, 34% on O (14% on O1 and 13% on O3) and 16% on P; and the lowest mode of the waves that double the cell, at q = (1/2, 0, 0), is 48 cm⁻¹, moving the atoms mostly along c, with 45% of its kinetic energy on O (21% on O3 and 12% on O1), 24% on Na and 21% on P. A mode can be low because its atoms are heavy, so these shares needn't show which atom is held most loosely.", "At 600 K its phonons are strongly damped. Heat then also shifts their frequencies, which is left out, and can change the value by a third or more.", "A separate calculation of its harmonic spectrum, by frozen waves, found no imaginary mode at its own wavevectors."]}, "run_times": {"this_property": ["Drawing of randomly displaced supercells: 3 s on 4 vCPUs (AMD EPYC).", "r²SCAN single point, 50 runs: from 7 s (160 atoms, 1 k-point) to 27 s (160 atoms, 6 k-points) on 16 vCPUs (AMD EPYC), summing to 10 min.", "r²SCAN DFPT permittivity and Born charges with their ground state (32 atoms, 36 k-points, further k-points of its own for the field's response): 17 s on 16 vCPUs (AMD EPYC).", "phono3py and FourPhonon, phonon Boltzmann transport with three-phonon scattering and randomly sampled four-phonon processes, after a fit of force constants to given forces (32 atoms, 225 three-phonon q-points): 9.9 min on 16 vCPUs (AMD EPYC).", "Together these used 5.4 vCPU-hours."]}}